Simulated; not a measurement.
{"material": "amorphous Co₇₃Ge₁₃Zr₉B₅", "nominal_atomic_percent": {"B": 5.0, "Co": 73.0, "Ge": 13.0, "Zr": 9.0}, "how_its_cells_were_made": "The learned potential PET-OMat-S 1.0 cooled 4 melts of about 100 atoms (starting temperature 3100 to 3300 K) at 84 to 92 K/ps, with its pressure corrected to DFT's, to 45% of their starting temperature, and then to 300 K in a few ps. VASP, in r²SCAN at one k-point, with collinear spin from a ferromagnetic start, then relaxed each glass's atoms and volume at 0 K. So fast a quench leaves more disorder than a real glass has, and the composition may really crystallise or unmix.", "cell": "Number 4 of 4. One cell's values scatter about the glass's.", "atoms_in_the_cell": {"B": 5, "Co": 73, "Ge": 13, "Zr": 9}, "structure": {"method": "A learned potential's quench, relaxed in r²SCAN by VASP.", "cubic_cell_side_angstrom": 10.678, "positions_angstrom": {"B": [[3.35, 5.68, 1.45], [8.69, 1.7, 7.93], [7.13, 4.56, 9.18], [3.01, 9.08, 5.58], [3.23, 9.99, 2.7]], "Co": [[9.33, 2.27, 3.55], [1.61, 0.36, 9.09], [2.68, 1.26, 2.54], [0.3, 3.07, 5.51], [7.56, 10.41, 1.01], [4.45, 2.14, 1.26], [7.63, 0.76, 9.36], [2.32, 8.58, 3.77], [7.13, 2.33, 4.78], [9.07, 5.44, 10.57], [3.22, 7.06, 5.46], [5.97, 2.66, 9.91], [3.13, 1.41, 7.24], [3.87, 8.25, 1.77], [3.48, 6.32, 3.31], [3.96, 5.68, 7.18], [4.69, 2.12, 3.59], [8.38, 0.07, 4.61], [6.04, 9.55, 8.19], [5.11, 1.81, 5.9], [9.16, 3.73, 1.5], [8.82, 8.17, 1.15], [1.73, 7.23, 1.85], [2.36, 4.76, 5.23], [7.13, 0.62, 6.75], [1.06, 6.42, 4.19], [10.59, 5.23, 6.22], [10.24, 1.44, 9.15], [1.02, 8.29, 5.81], [9.12, 1.79, 5.96], [3.7, 4.07, 0.29], [7.11, 3.0, 7.46], [5.12, 10.49, 2.26], [6.49, 5.39, 7.28], [7.51, 7.68, 7.42], [4.57, 8.67, 10.24], [2.14, 8.89, 10.39], [5.12, 6.34, 0.71], [5.4, 1.15, 8.21], [3.47, 0.16, 4.57], [1.37, 9.85, 1.89], [5.56, 0.24, 10.54], [8.65, 5.36, 8.06], [0.63, 1.4, 7.07], [3.25, 8.23, 7.66], [1.54, 1.91, 0.24], [9.3, 7.55, 9.22], [2.77, 2.46, 5.19], [5.15, 4.9, 9.35], [9.33, 10.34, 2.55], [6.27, 8.42, 1.09], [1.71, 6.35, 7.14], [3.73, 10.23, 8.81], [5.84, 6.85, 3.23], [3.29, 10.65, 0.61], [7.61, 4.48, 3.26], [5.97, 0.24, 4.46], [0.25, 5.67, 8.82], [0.9, 8.38, 8.5], [8.35, 3.07, 9.63], [3.23, 3.88, 2.95], [0.21, 1.27, 1.91], [1.93, 10.13, 6.92], [4.67, 8.74, 4.22], [9.85, 6.3, 2.29], [7.1, 6.54, 9.85], [9.02, 1.54, 0.67], [8.38, 4.15, 5.69], [4.61, 10.14, 6.48], [5.28, 4.49, 2.21], [6.85, 4.34, 0.54], [6.85, 9.16, 5.77], [9.8, 3.39, 7.64]], "Ge": [[10.58, 8.41, 3.26], [9.95, 4.69, 3.91], [3.57, 1.95, 9.66], [4.64, 3.47, 7.48], [9.9, 7.29, 7.01], [7.09, 9.17, 3.18], [1.17, 2.83, 3.39], [7.66, 9.02, 9.77], [0.22, 7.13, 0.12], [5.66, 7.06, 5.7], [10.62, 3.56, 10.01], [5.26, 7.2, 8.52], [7.51, 6.27, 1.7]], "Zr": [[5.34, 4.44, 4.86], [0.69, 0.25, 4.53], [1.15, 4.73, 1.4], [1.87, 3.69, 7.9], [10.28, 9.96, 10.53], [6.93, 2.03, 2.15], [2.81, 6.44, 9.79], [8.34, 6.95, 4.72], [9.39, 10.0, 7.29]]}}, "density": {"method": "The volume that VASP's r²SCAN gave after the learned potential's quench.", "known_error": "Against 31 measured amorphous metals it was 3% high on average, and its root-mean-square error in a change was 9%.", "g_per_cm3": 8.35}}